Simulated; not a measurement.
{"formula": "Sc2GaBi", "space_group": "Cmcm", "property": "Bader charges", "method": {"name": "r²SCAN, with Bader's analysis of the density", "program": "our DFT code", "known_error": "In our tests on over 100 crystals, our DFT code's and VASP's mean charges of an element differed by 0.01 e in the median, and by about 0.3 e at most, in perchlorates, where our DFT code's match a calculation with all the electrons."}, "notes": ["A Bader charge is not an oxidation state: in a salt it's usually smaller, and in an alloy it also counts how the atoms share the space.", "Our own script averages the atoms' charges, and gives any maximum of the density on a bond between two like atoms of a non-metal or metalloid to those atoms.", "Electrons between the atoms, as in an electride, count as an atom's unless the density has a maximum there.", "The values leave out spin–orbit coupling."], "structure": {"cell": {"a": 4.213, "b": 22.079, "c": 4.059}, "sites": [["Sc", "4c", 0, 0.0569, 0.25], ["Sc", "4c", 0, 0.3286, 0.25], ["Ga", "4c", 0, 0.4626, 0.25], ["Bi", "4c", 0, 0.1893, 0.25]], "relaxed_in": "r²SCAN", "starting_structure": "a calculated one from the Alexandria database"}, "values": {"mean_charges_e": {"Sc": 1.51, "Ga": -1.45, "Bi": -1.57}, "mean_basin_volumes_Å3": {"Sc": 12.9, "Ga": 28.8, "Bi": 39.8}}, "ground_state": {"method": "r²SCAN", "program": "our DFT code", "energy_above_hull_meV_per_atom": 56, "magnetic_order": "none"}, "run_times": {"this_property": ["Our DFT code, r²SCAN single point with Bader charges (8 atoms, 480 k-points): 29 s on 4 vCPUs (AMD EPYC)."]}}